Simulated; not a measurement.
{"formula": "Y2Pt3Ga9", "space_group": "C2/c", "property": "electric field gradients and quadrupole couplings", "method": {"name": "r²SCAN", "program": "dft", "known_error": "These runs use's own PAW data, which differ from the ground state's."}, "notes": ["The gradients are for atoms at rest. Vzz is the tensor's principal value of largest size. A coupling is the size of eQVzz/h, for the isotope's tabulated quadrupole moment Q (Stone, IAEA, INDC(NDS)-0833, 2021). A site's number counts its element's sites in the structure's order.", "Spin–orbit coupling is left out, which can move the gradients at and beside Pt. In our tests it moved some heavy elements' by next to nothing, and Bi's in Bi₂Se₃ by over half."], "caution": "Some of these results are doubtful; see the notes after them.", "structure": {"cell": {"a": 13.184, "b": 7.636, "c": 10.43, "beta": 114.59}, "sites": [["Y", "8f", 0.1675, 0.0844, 0.2511], ["Pt", "4c", 0.25, 0.25, 0], ["Pt", "8f", 0.0858, 0.247, 0.502], ["Ga", "4e", 0, 0.3769, 0.25], ["Ga", "8f", 0.0571, 0.0824, 0.9215], ["Ga", "8f", 0.1013, 0.3154, 0.7498], ["Ga", "8f", 0.1082, 0.4154, 0.0744], ["Ga", "8f", 0.2233, 0.4174, 0.4201]], "relaxed_in": "r²SCAN", "starting_structure": "a calculated one from the Alexandria database"}, "values": {"sites": {"Y": {"Vzz_1e21_V_per_m2": 0.6, "asymmetry": 0.23}, "Pt1": {"Vzz_1e21_V_per_m2": -3.98, "asymmetry": 0.48, "Vzz_axis": "towards a neighbouring Ga"}, "Pt2": {"Vzz_1e21_V_per_m2": 4.1, "asymmetry": 0.06, "Vzz_axis": "at 22° to its shortest bond (to Ga)"}, "Ga1": {"Vzz_1e21_V_per_m2": 3.46, "asymmetry": 0.92, "isotope": "69Ga", "quadrupole_coupling_size_MHz": 14.3, "highest_NQR_line_MHz": 8.1}, "Ga2": {"Vzz_1e21_V_per_m2": 4.25, "asymmetry": 0.1, "isotope": "69Ga", "quadrupole_coupling_size_MHz": 17.6, "highest_NQR_line_MHz": 8.8}, "Ga3": {"Vzz_1e21_V_per_m2": 4.41, "asymmetry": 0.77, "isotope": "69Ga", "quadrupole_coupling_size_MHz": 18.2, "highest_NQR_line_MHz": 9.98}, "Ga4": {"Vzz_1e21_V_per_m2": 8.05, "asymmetry": 0.06, "isotope": "69Ga", "quadrupole_coupling_size_MHz": 33.3, "highest_NQR_line_MHz": 16.6}, "Ga5": {"Vzz_1e21_V_per_m2": 4.07, "asymmetry": 0.13, "isotope": "69Ga", "quadrupole_coupling_size_MHz": 16.8, "highest_NQR_line_MHz": 8.44}}}, "ground_state": {"method": "r²SCAN", "program": "dft", "energy_above_hull_meV_per_atom": 36, "magnetic_order": "none"}, "notes_on_the_results": {"notes": ["At Pt2, a coarser mesh of k-points changes the gradient by 5%.", "By Löwdin's projections in the DFT code, Pt1's d orbitals hold 8.94 electrons, and dxy + dx²−y² − (dxz + dyz)/2 − dz² is −0.04, with z along the axis of Vzz; Pt2's d orbitals hold 8.93 electrons, and dxy + dx²−y² − (dxz + dyz)/2 − dz² is +0.03, with z along the axis of Vzz. These counts move charge from anions to cations, so they compare only between sites with like neighbours, and to about 0.03 electron. A positive imbalance makes Vzz more positive, but uneven p orbitals, which aren't counted, often outweigh it.", "The gradient at Pt1 and Pt2 is what is left of large parts that cancel.", "At Y, Ga1, Ga2, Ga3, Ga4 and Ga5, a coarser mesh of k-points may change the gradient by up to a quarter, or by 0.04 × 10²¹ V/m² where it is small.", "We haven't compared a gradient at Pt1 and Pt2 with measurement, so the known error doesn't cover it.", "Where the asymmetry is near 1, Vzz's sign and axis say little."]}, "run_times": {"this_property": ["r²SCAN single point with electric field gradients (28 atoms, 240 k-points): 72 s on 16 vCPUs (Intel Xeon).", "r²SCAN single point with electric field gradients on a coarser k-mesh as a check (28 atoms, 128 k-points): 3.0 min on 4 vCPUs (Intel Xeon).", "r²SCAN single point (28 atoms, 192 k-points): 39 s on 16 vCPUs (AMD EPYC).", "Together these used 42 vCPU-minutes."]}}